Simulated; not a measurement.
{"formula": "CeSbOS2", "space_group": "P2_1/m", "property": "orbital make-up of the electronic states", "method": {"name": "r²SCAN+rVV10, with Löwdin's projections of the states", "program": "our DFT code", "known_error": "In our tests on 61 crystals, our DFT code and VASP agreed within 0.05 eV on a centre and 1 point on a share nine times in ten, but another choice of orbitals often changes a share by 10 to 60% of itself, and typically moves a centre by 0.1 eV, or by 0.3 for an early metal's d and 0.7 for a metal's p."}, "notes": ["Our DFT code projects the states on free atoms' orbitals, made orthogonal by Löwdin's method, and our own script averages over energy, so counts and shares are approximate.", "A shell's centre is the mean energy of the middle 80% of its filled states, over all its element's atoms, and its marks are the means around their 10% and 90% points. Its count includes its share of the bonds, so a formally empty shell has one too.", "What a shell has below the lowest energy that is counted, as in the 2s bands of N, O and F, is left out, so its count can be short.", "Energies are from the Fermi level, and states are counted down to −12 eV, or −17 for Sb 5s. A shell may have gaps between its marks, so its centre is a mean and needn't be a level. Weight in a distant band can pull a mark far out, and the centre too.", "Densities of states are of both spins, and are converged to about 5%, except beside narrow peaks and in dips. Those at the Fermi level are averaged over about 0.1 eV, so beside a steep edge they take in its tail.", "The rest of the states lies in shells that aren't named, such as most elements' outer s, or in no orbital, as between the atoms. Most metals' empty p shells aren't projected on, so their neighbours' counts and shares take in part of that weight.", "The d shell of Ce is wide enough to take in part of the neighbours' states, so its weight in the filled states and at the Fermi level can be too high.", "These states are calculated without spin–orbit coupling, which would split Ce 4f and Sb 5p.", "The remaining notes are on the crystal's structure and ground state.", "r²SCAN leaves the 4f electron of trivalent Ce at the Fermi level, which can make an insulator a metal. A partly filled 4f shell has several states in r²SCAN, and a calculation can end in one that is up to 0.1 eV per atom above the lowest.", "r²SCAN+rVV10 can give a metal moments that are too large, or that the real one lacks, and can choose the wrong order."], "caution": "The crystal's structure or ground state is in some doubt; see the notes after the results.", "structure": {"cell": {"a": 3.996, "b": 4.022, "c": 12.849, "beta": 96.7}, "sites": [["Ce", "2e", 0.2114, 0.25, 0.4029], ["Sb", "2e", 0.3085, 0.25, 0.8827], ["O", "2e", 0.7489, 0.25, 0.5005], ["S", "2e", 0.0917, 0.25, 0.1306], ["S", "2e", 0.3254, 0.25, 0.6948]], "relaxed_in": "r²SCAN+rVV10", "starting_structure": "a calculated one, made by putting other elements into a structure from the Materials Project or the Crystallography Open Database and relaxing it with the learned potential PET-OMat"}, "values": {"filled_shells": {"Ce 5d": {"electrons_per_atom": 1.3, "centre_eV": -4.59, "lower_mark_eV": -5.7, "upper_mark_eV": -2.9}, "Ce 4f": {"electrons_per_atom": 1.1, "centre_eV": -0.84, "lower_mark_eV": -4.1, "upper_mark_eV": 0.0}, "Sb 5s": {"electrons_per_atom": 1.8, "centre_eV": -9.63, "lower_mark_eV": -14.9, "upper_mark_eV": -2.9}, "Sb 5p": {"electrons_per_atom": 2.1, "centre_eV": -4.64, "lower_mark_eV": -6.6, "upper_mark_eV": -1.9}, "O 2p": {"electrons_per_atom": 4.7, "centre_eV": -4.29, "lower_mark_eV": -5.3, "upper_mark_eV": -3.0}, "S 3p": {"electrons_per_atom": 4.6, "centre_eV": -3.79, "lower_mark_eV": -6.6, "upper_mark_eV": -2.2}}, "states_at_the_fermi_level_per_eV_per_atom": 0.66, "mean_states_per_eV_per_atom_in_ranges_from_the_fermi_level": {"−1.5 to 0 eV": 0.13, "−0.3 to 0 eV": 0.59, "0 to 0.3 eV": 0.25, "0 to 1.5 eV": 1.02}, "shares_at_the_fermi_level_percent": {"Ce 4f": 88, "Sb 5p": 6, "S 3p": 2, "Ce 5d": 1, "O 2p": 1, "the rest": 1}, "states_at_the_fermi_level_per_eV_per_atom_of_its_element": {"Ce 5d": 0.047, "Ce 4f": 2.94, "Sb 5s": 0.012, "Sb 5p": 0.18, "O 2p": 0.033, "S 3p": 0.032}}, "ground_state": {"method": "r²SCAN+rVV10", "program": "our DFT code", "energy_above_hull_meV_per_atom": 0, "magnetic_order": "ferromagnetic", "kind_of_order_is_decided_in_this_method": false}, "notes_on_the_results": {"notes": ["Within 1.5 eV of the Fermi level the density of states, per eV and atom and averaged over about 0.1 eV, is highest (3.91) at the upper end of that range. Unaveraged, it is under 0.002, as in a gap or a very light band, from about −1.62 to −1.02 eV.", "The remaining notes are on the crystal's structure and ground state.", "The crystal's relaxation began in space group P4/nmm with 10 atoms in the primitive cell, and didn't keep that symmetry.", "The magnetic order is undecided, since the lowest states are too close to rank with confidence."]}, "run_times": {"this_property": ["Our DFT code, r²SCAN+rVV10 single point with density of states (20 atoms, 135 k-points, 864-point k-mesh for the density of states, spin-polarised): 20 min on 16 vCPUs (Intel Xeon)."]}}